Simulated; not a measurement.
{"material": "amorphous B₅₀Si₂₉Zn₁₄P₇ oxide", "nominal_atomic_percent": {"B": 18.9, "O": 62.19, "P": 2.65, "Si": 10.96, "Zn": 5.29}, "how_its_cells_were_made": "The learned potential PET-MAD-S 1.6 cooled 6 melts of about 100 atoms (starting temperature 3700 to 4300 K) at 100 to 120 K/ps, with its pressure corrected to DFT's, to 45% of their starting temperature, and then to 300 K in a few ps. VASP, in r²SCAN+rVV10 without spin, then relaxed each glass's atoms and volume at 0 K. Springs kept the hot anions from pairing. So fast a quench leaves more disorder than a real glass has, and the composition may really crystallise or unmix.", "cell": "Number 3 of 6. One cell's values scatter about the glass's.", "atoms_in_the_cell": {"B": 20, "O": 63, "P": 2, "Si": 11, "Zn": 6}, "structure": {"method": "A learned potential's quench, last relaxed in r²SCAN+rVV10 by our DFT code.", "cubic_cell_side_angstrom": 11.113, "positions_angstrom": {"B": [[10.39, 0.37, 1.76], [9.17, 4.19, 2.38], [5.0, 4.07, 10.93], [1.88, 10.77, 4.87], [5.35, 2.56, 3.8], [4.82, 8.3, 5.42], [2.16, 5.13, 2.61], [9.57, 0.23, 10.52], [0.16, 5.42, 6.47], [2.02, 2.2, 9.11], [4.54, 4.3, 2.21], [5.77, 7.46, 7.57], [9.54, 7.58, 4.47], [4.97, 7.31, 3.08], [1.99, 5.82, 0.06], [8.99, 1.77, 3.21], [11.1, 4.93, 4.04], [2.03, 11.03, 7.64], [2.2, 6.85, 6.68], [10.86, 10.44, 8.73]], "O": [[4.13, 7.35, 1.99], [3.92, 8.94, 11.09], [9.33, 0.02, 5.78], [3.3, 6.24, 6.21], [5.86, 7.21, 11.06], [5.85, 4.47, 10.0], [4.71, 4.79, 0.96], [0.14, 10.46, 1.73], [8.01, 0.94, 3.82], [4.31, 2.91, 10.71], [8.19, 2.75, 10.46], [3.98, 9.17, 6.05], [5.35, 3.34, 2.67], [10.75, 4.79, 5.38], [6.94, 0.77, 6.02], [5.82, 7.68, 6.14], [10.53, 7.7, 3.58], [6.75, 3.04, 7.39], [10.46, 3.55, 9.85], [7.42, 9.43, 7.8], [9.71, 3.79, 1.03], [9.58, 0.66, 0.67], [8.08, 8.36, 10.19], [8.42, 10.91, 9.9], [6.35, 9.72, 0.6], [10.32, 4.76, 3.03], [1.05, 5.58, 10.21], [7.41, 9.81, 4.73], [9.57, 8.06, 5.77], [8.69, 5.25, 10.3], [4.36, 10.45, 2.13], [4.6, 1.61, 6.77], [0.92, 9.86, 4.92], [2.34, 0.28, 6.08], [2.17, 1.59, 10.29], [0.95, 6.49, 6.25], [1.76, 5.41, 1.36], [8.33, 6.97, 4.17], [9.97, 9.43, 8.47], [1.74, 3.48, 8.87], [3.46, 4.72, 2.99], [8.1, 5.15, 2.18], [4.78, 8.11, 8.3], [6.71, 6.66, 8.01], [3.04, 10.28, 8.21], [7.8, 7.75, 1.66], [2.56, 2.98, 5.59], [2.26, 1.44, 7.94], [2.24, 7.92, 7.55], [4.69, 1.36, 3.8], [4.49, 0.37, 10.85], [10.18, 1.15, 2.88], [11.04, 4.98, 7.75], [3.12, 1.6, 1.65], [6.03, 6.46, 3.09], [5.92, 3.0, 4.93], [4.61, 8.13, 4.09], [3.12, 6.5, 10.79], [0.69, 10.61, 7.73], [10.77, 0.17, 9.78], [2.42, 0.12, 3.72], [1.39, 5.15, 3.76], [8.64, 3.03, 3.06]], "P": [[7.98, 0.04, 5.09], [9.18, 3.88, 10.74]], "Si": [[7.64, 6.54, 2.77], [3.54, 8.87, 7.6], [4.26, 7.4, 0.38], [8.38, 9.52, 9.03], [3.06, 1.78, 6.44], [3.65, 0.6, 2.83], [3.52, 1.61, 0.08], [6.1, 2.13, 6.3], [0.48, 4.48, 9.17], [4.79, 10.15, 0.6], [7.08, 8.3, 0.35]], "Zn": [[7.71, 8.45, 6.16], [7.04, 5.98, 9.69], [6.92, 3.05, 9.16], [2.9, 4.76, 5.16], [0.16, 9.3, 3.13], [10.55, 9.65, 6.19]]}}, "density": {"method": "The volume that VASP's r²SCAN+rVV10 gave after the learned potential's quench.", "known_error": "It was 4% from the measured density (root mean square) in 45 oxide glasses and dense films.", "g_per_cm3": 2.4}, "thermal_conductivity": {"method": "Calculated by the harmonic theory of Allen and Feldman, in r²SCAN+rVV10 without spin, by our plane-wave PAW DFT code. That relaxed the cell's atoms again at its volume, to 0.003 eV/Å, and found its force constants by perturbation theory, at 500 eV and Γ. They were interpolated to 4×4×4 wavevectors, with the long-ranged forces of the Born charges. A mode's diffusivity sums its couplings to the others by the heat flux, and we gave that sum's delta function a Gaussian's standard deviation of 1.7 meV, which is four spacings of the lower half of the modes. The modes have Bose–Einstein statistics, and the structure is frozen at every temperature. Anharmonicity, the long free paths of sound waves, any electrons' heat and a film's interfaces are left out.", "known_error": "It usually reads low, and it failed its check on films. For about 55 bulk oxide glasses at room temperature, it gave a median 0.8 of the measured value, and 0.65 to 1.1 for eight in ten. About a quarter of those were measured as diffusivities, which we multiplied by our own heat capacities. For 19 oxide and nitride films the median was 0.8 too, but that range was 0.5 to 1.6, and it predicted the changes between one laboratory's films no better than assuming none. In–Zn and In–Ga–Zn oxides read 0.45 to 0.75, and no oxide of Hf or Zr could be checked. Other temperatures are nearly unchecked, and the cold values can be much lower still, as Si₃N₄'s was at 100 K.", "cautions": ["Some of these results are doubtful; see the notes after them."], "at_300_k_w_per_m_k": 0.59, "along_x_y_and_z_at_300_k_w_per_m_k": [0.553, 0.53, 0.686], "by_temperature_w_per_m_k": {"100 K": 0.322, "150 K": 0.417, "200 K": 0.489, "250 K": 0.545, "300 K": 0.59, "400 K": 0.658, "500 K": 0.706, "600 K": 0.74}, "notes_on_the_results": {"cautions": ["In this cell, some interpolated modes away from Γ are imaginary, and are left out."]}}, "dielectric_response": {"method": "Perturbation theory in r²SCAN+rVV10 by our DFT code, on a shifted 2×2×2 mesh, with the ions' part from the harmonic modes at Γ. One soft mode can dominate that part in a cell.", "known_error": "These weren't themselves checked against measurements. In 356 oxide cells both constants were a median 2% above those of a method in VASP, whose static constant erred by about 25% against measured oxides. That one was 1.6 to 1.8 times too high for five of nine films with much La or Zr, and only 0.4 to 0.6 of the four highest measured constants, those of Nb₂O₅, SrTa₂O₆, LaLuO₃ and a bismuth borate.", "electronic_dielectric_constant": 2.28, "static_dielectric_constant": 4.84, "mean_born_charges_e": {"B": 2.28, "O": -1.58, "P": 3.45, "Si": 3.23, "Zn": 1.95}}, "run_times": ["r²SCAN+rVV10 relaxation, perturbation theory with a field and Allen–Feldman sums in our DFT code (102 atoms): 463 s on 16 vCPUs (AMD EPYC)."]}